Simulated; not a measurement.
{"formula": "Ca(SCN)2", "space_group": "C2/c", "property": "lattice thermal conductivity", "of": {"temperature_K": 600}, "method": {"name": "the phonons' Boltzmann equation with three-phonon, four-phonon and isotope scattering, and wave-like tunnelling between branches, on forces from r²SCAN", "program": "The DFT code, phono3py 4.13 and FourPhonon 1.3, with our own scripts for the force constants", "known_error": "In our tests near 300 K, some in PBEsol, crystals that were too anharmonic for this method or had imaginary modes came out at 0.3 to 4 times the measured value."}, "notes": ["Wavevectors q are in the reciprocal axes of the conventional cell.", "The remaining notes are on the crystal's structure and ground state.", "The gap in r²SCAN is typically 20 to 30% too narrow, by our tests."], "caution": "Some of these results are doubtful; see the notes after them.", "structure": {"cell": {"a": 9.754, "b": 6.404, "c": 7.761, "beta": 90.29}, "sites": [["Ca", "4e", 0, 0.0883, 0.25], ["C", "8f", 0.1162, 0.3599, 0.8979], ["N", "8f", 0.0566, 0.2128, 0.95], ["S", "8f", 0.2006, 0.4426, 0.3233]], "relaxed_in": "r²SCAN", "starting_structure": "a measured one from the Crystallography Open Database"}, "values": {"conductivity_W_per_m_K": null}, "ground_state": {"method": "r²SCAN", "program": "dft", "energy_above_hull_meV_per_atom": 193, "magnetic_order": "none"}, "notes_on_the_results": {"notes": ["The conductivity isn't settled, since the calculation gives its phonons a mean width of 21.9% of their frequencies, counting none as over 100%, which is too wide for the method, whose limit is 8%. That width may be the method's error, since the crystal has stiff bonds, with phonons up to 2123 cm⁻¹, and where such bonds swing, as in a molecular ion, this method can overstate four-phonon scattering. Without four-phonon scattering, whose calculated rates are unsure once they are so high, the mean width would be 3.8%. The fitted force constants give no imaginary phonon.", "The solution itself came to 1.00 W/(m K), as a mean over directions. That and the figures below may be far off, and count as no values. In our tests, crystals that were too anharmonic mostly came out at 0.4 to 0.9 times their measured conductivities, but CuI at 4 times. The force constants were fitted to the forces in 100 randomly displaced supercells, with Born charges found by perturbation theory with r²SCAN.", "By direction, the solution came to 0.77 W/(m K) along a, 1.28 along b and 0.97 along c, and its principal values are 0.55, 1.18 and 1.28. The lowest lies 36° from a.", "The heat capacity is 2.07 MJ/(m³ K). In displacements as large as classical thermal motion's, the cubic forces are 24% of the harmonic ones. The strongest bonds set that figure, which says little of a loosely held atom. Over all the modes, most of which carry little heat, the phonons' widths are on average 21.9% of their frequencies, and would be 3.8% without four-phonon scattering. Four-phonon collisions make 41% of the scattering of those that carry the heat.", "Half of the heat is carried by phonons below 50 cm⁻¹, and nine tenths below 159, in a spectrum that reaches 2123 and whose widest gap runs from 825 to 2073. Half is carried by free paths of over 4.5 nm, in modes that hold 0.66% of the heat capacity. Half is carried by phonons that are faster than 2.8 km/s, and half by those that live longer than 1.3 ps. These medians follow whichever modes still carry the heat, so more scattering can raise them. Those figures are of the mean over directions. In the worst one, half of the heat is carried by modes that hold 0.41% of the heat capacity, and the carriers' velocities have a median component that way of 1.8 km/s, and their lifetimes a median of 1.4 ps. In the best, those are 0.35%, 2.3 km/s and 1.3 ps.", "By frequency, in steps of 20 cm⁻¹ from zero, the shares of the heat are 7, 30, 25, 10, 4, 5, 6, 4, 4 and 2%, with 4% above 200. By branch, counted from the lowest at each wavevector, the first 6 carry 26, 24, 22, 1, 2 and 1%, and the other 36 together 24%.", "These are the 8 modes with the largest shares of the heat on this mesh of 630 wavevectors, each with its number of equivalent wavevectors, its frequency, speed and lifetime, and their joint share: branch 3 at q = (0, 1/9, 1/7), ×4, 47 cm⁻¹, 5.4 km/s, 2.7 ps, 3.2%; branch 3 at q = (0, 0, 1/7), ×2, 34 cm⁻¹, 5.3 km/s, 4.2 ps, 2.8%; branch 3 at q = (0, 1/9, 0), ×2, 31 cm⁻¹, 5.2 km/s, 4.7 ps, 2.7%; branch 1 at q = (0, 0, 1/7), ×2, 17 cm⁻¹, 2.9 km/s, 13 ps, 2.6%; branch 2 at q = (0, 0, 1/7), ×2, 22 cm⁻¹, 3.7 km/s, 7.5 ps, 2.5%; branch 3 at q = (1/5, 1/9, 0), ×4, 51 cm⁻¹, 5.7 km/s, 1.8 ps, 2.4%; branch 1 at q = (1/5, 0, 0), ×2, 18 cm⁻¹, 2.7 km/s, 11 ps, 2.2%; branch 1 at q = (0, 1/9, 1/7), ×4, 24 cm⁻¹, 3.3 km/s, 4.5 ps, 1.9%. The modes nearest Γ also stand for the longer waves that the mesh misses, so their shares, and those of the lowest frequencies, depend on the mesh. The four-phonon rates are sampled at random, so the lifetime and share of a mode that is scattered mostly that way can be far off.", "It would be 45% higher without four-phonon scattering, the same with one isotope of each element, and the same by relaxation times. Tunnelling between modes gives 59% of it, or 0.59 W/(m K), which is left out of the shares of the heat above. Our own correction for the longest sound waves, which phono3py's mesh samples poorly, gives 6% of the conductivity. In grains of 100 nm, whose walls scatter every phonon, it is 0.97 W/(m K), or 97% as much. Of the heat in those grains, tunnelling aside, half is carried below 51 cm⁻¹ and nine tenths below 164, and the lowest three branches carry 69%. With the bulk crystal's tunnelling, the conductivity within such a grain is 0.74 W/(m K) along a, 1.25 along b and 0.92 along c. Tunnelling isn't calculated again for the mean values without four-phonon scattering, with one isotope of each element and in grains, but is held at 0.59 W/(m K).", "By the fitted force constants, the lowest optical mode at Γ is 81 cm⁻¹, with 63% of its kinetic energy on S, 24% on Ca and 11% on N; and the lowest mode of the waves that double the cell, at q = (0, 0, 1/2), is 56 cm⁻¹, moving the atoms mostly along a, with 40% of its kinetic energy on S, 37% on Ca, 11% on N and 11% on C.", "At 600 K its phonons are strongly damped. Heat then also shifts their frequencies, which is left out, and can change the value by a third or more. The widths and the four-phonon share may be too high, and the conductivity too low, since the crystal has stiff bonds, with phonons up to 2123 cm⁻¹, and where such bonds swing, as in a molecular ion, this method can overstate four-phonon scattering.", "A separate calculation of its harmonic spectrum, by frozen waves, found no imaginary mode at its own wavevectors."]}, "run_times": {"this_property": ["Drawing of randomly displaced supercells: 3 s on 4 vCPUs (AMD EPYC).", "r²SCAN single point, 64 runs: from 6 s (70 atoms, 4 k-points) to 16 s (70 atoms, 6 k-points) on 16 vCPUs (AMD EPYC), summing to 11 min.", "r²SCAN single point, 40 runs: from 15 s (42 atoms, 4 k-points) to 24 s (56 atoms, 4 k-points) on 4 vCPUs (AMD EPYC), summing to 13 min.", "r²SCAN DFPT permittivity and Born charges with their ground state (14 atoms, 48 k-points, further k-points of its own for the field's response): 15 s on 4 vCPUs (Intel Xeon 6975P-C).", "phono3py and FourPhonon, phonon Boltzmann transport with three-phonon scattering and randomly sampled four-phonon processes, after a fit of force constants to given forces (14 atoms, 630 three-phonon q-points): 5.5 min on 16 vCPUs (Intel Xeon).", "Together these used 5.3 vCPU-hours."]}}